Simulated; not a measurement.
{"formula": "In", "space_group": "I4/mmm", "property": "surface energy and work function", "of": {"face": "(0 0 1)", "termination": "In, with In at 2.44 Å beneath it as cut"}, "method": {"name": "r²SCAN on a slab", "program": "dft", "known_error": "In our r²SCAN tests, work functions were 0.2 eV too low on average and up to 0.7 (37 faces of 16 crystals), and five elements' mean surface energies within 21% of measurement; compounds' are untested."}, "notes": ["The surface stress is rough: in our test on one face of a metal, it went from 0.8 to 1.9 N/m with the mesh and the thickness.", "The cut breaks 37.0 In–In (3.37 Å) bonds per nm², for the two new faces together.", "The slab is bare and stoichiometric. A learned potential (PET-OMat) chose its cut and starting positions, from which r²SCAN relaxed it. A reconstruction may have been missed, and no other thickness was tried."], "caution": "Some of these results are doubtful; see the notes after them.", "values": {"surface_energy_J_per_m2": 0.35, "work_function_eV": 3.97, "tensile_surface_stress_averaged_over_directions_N_per_m": 0.3, "outer_atoms_move_out_from_slab_middle_A": {"In": -0.17}}, "measured": ["The measured work function is 4.12 eV, on a polycrystal (quoted by Tran et al., arXiv:1902.07811, 2019).", "A measured value depends on the face, and on how clean and flat the surface was.", "Measured on In (I4/mmm): mean surface energy 0.63 J/m² (generally measured just below melting point).", "Measured on In (I4/mmm): mean surface energy 0.6 J/m².", "Measured on In (I4/mmm): mean surface energy 0.674 J/m² (high temperature, near melting point).", "Measured on In (tetragonal, In type, I4/mmm): work function 4.08 eV.", "Measured on In (I4/mmm): work function 4.1 eV (approximate)."], "structure": {"cell": {"a": 3.286, "c": 4.871}, "sites": [["In", "2a", 0, 0, 0]], "relaxed_in": "r²SCAN", "starting_structure": "a measured one from the Crystallography Open Database", "slab": {"atoms": 6, "thickness_A": 14.6, "surface_cell": {"a": 3.29, "b": 3.29, "gamma": 90.0}}}, "ground_state": {"method": "r²SCAN", "program": "dft", "energy_above_hull_meV_per_atom": 0, "magnetic_order": "none"}, "notes_on_the_results": {"notes": ["The atoms of so soft a crystal can stay where the learned potential left them, with forces under the limit, so the outer atoms' moves are unsure.", "The final run, on a finer mesh than the relaxation's, leaves forces of up to 0.10 eV/Å, so the moves are rough."]}, "run_times": {"this_property": ["The learned potential PET-OMat, screening and relaxations of candidate slabs, 3 runs (at most 112 atoms): from 18 s (1 face) to 51 s (12 faces) on 16 vCPUs, summing to 88 s.", "r²SCAN relaxation in a fixed cell, 3 runs (cell with vacuum): from 21 s (7 atoms, 121 k-points, 3 steps) to 3.0 min (14 atoms, 66 k-points, 7 steps) on 16 vCPUs, summing to 3.8 min.", "r²SCAN relaxation in a fixed cell (6 atoms, 121 k-points, cell with vacuum, 3 steps): 13 s on 4 vCPUs (AMD EPYC).", "r²SCAN single point, 7 runs: from 11 s (1 atom, 6,936 k-points) to 47 s (2 atoms, 4,284 k-points) on 4 vCPUs (AMD EPYC), summing to 2.2 min.", "r²SCAN single point (14 atoms, 153 k-points, cell with vacuum): 53 s on 16 vCPUs (AMD EPYC).", "Together these used 1.8 vCPU-hours.", "These runs were for 4 cuts of its faces together."]}}